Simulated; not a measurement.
{"property": "adsorption energy", "adsorbate": "PhSH", "adsorbate_name": "benzenethiol", "adsorbate_formula": "C6H6S", "surface": "α-cristobalite SiO₂(101) with 4.9 single silanols per nm²", "series": ["Adsorption of H2S and the thiols, RSH, on α-cristobalite SiO₂(101) with 4.9 single silanols per nm², changing the group R", "Adsorption of substituted benzenes on α-cristobalite SiO₂(101) with 4.9 single silanols per nm², changing the substituent", "Adsorption of PhSH on hydroxylated crystalline oxides, changing the oxide", "Adsorption of PhSH on the metals, nitrides and oxides that meet in selective deposition, changing the surface"], "definition": "The energy of the slab with one adsorbate, less those of the relaxed clean slab and the free adsorbate, so that a negative one means binding. It has no zero-point, thermal or spin–orbit term.", "method": "Plane-wave PAW DFT, with a dipole correction and Gaussian smearing of 0.01 eV, extrapolated to none. r²SCAN+rVV10 relaxed the slabs at a cutoff of 570 eV with the Γ point. rev-vdW-DF2, RPBE-D3, HSE06-D3 and ωB97M-V are self-consistent single points on those structures, at 510 eV (570 for ωB97M-V). D3 is the dftd3 library's, with zero damping for RPBE and Becke–Johnson damping for HSE06. The free adsorbate is in a box, at Γ, relaxed from a conformer that the learned potential OrbMol chose. The DFT code's cutoffs are the middle of a smooth edge, and its single points have its search for lower electronic states. The slab's runs have no spin, and that with the adsorbate was tested for a magnetic state.", "slab": "The slab was cut from the bulk crystal, with two sheets of tetrahedra. Its lowest layers are held at the bulk's places, and their cut bonds are capped with H. Its top was annealed with the learned potential PET-MAD-S 1.6, and r²SCAN+rVV10 then chose among several forms. Its cell has 64 O, 32 Si and 16 H, and one adsorbate on one side, which is 0.61 per nm².", "search": "The learned potential PET-MAD with D3 and another learned potential proposed poses from 240 starts and 52 further moves. DFT took a few steps in 10 trials, and went on to relax 4. The search was for the whole molecule, and didn't look for its reactions, whose products may lie much lower. Starts were put in contact, so a barrier may lie between the gas and a structure here.", "known_errors": "Against 14 measured energies of small molecules on hydroxylated silica, r²SCAN+rVV10 failed our check. It missed them by 0.51 eV on average (95% of their mean), mostly binding too strongly, and changes between like cases by 0.30 eV (326%). The other methods' errors in the energies were 83% in rev-vdW-DF2, 78% in RPBE-D3, 101% in HSE06-D3 and 93% in ωB97M-V. All but one of those cases set a powder against the best site of a small patch of glass, which has deep hollows and strained Si. They leave out additions across a Si–O bond, by a rule made after the first results. On quartz, the one crystal, r²SCAN+rVV10's error was 5%. In 76 adsorptions of molecules on silicon and, less often, its oxide and nitride, mostly weak ones, the mean differences from our values corrected to CCSD(T) were 8% (0.05 eV) for r²SCAN+rVV10, 10% for rev-vdW-DF2, 12% for ωB97M-V, 15% for RPBE-D3 and 17% for HSE06-D3. In 70 random cases, two searches that were at least as thorough as this one differed by over 0.05 eV in five (by up to 1.2 eV, or about 50%), and in a sixth only one of them found a minimum with the molecule whole. So a lower structure is missed in a few per cent or more. In 25 cases, 1.3 to 2 times the area moved the energy by 0.02 eV on average (1%), and 0.19 at most. In 27 cases on nine crystalline faces, a slab half as thick again moved it by 0.01 eV on average (1%) and 0.08 at most, but on rutile TiO₂(110) the thickness moved it by up to 0.3 eV (12%).", "adsorption_energy_eV": {"r²SCAN+rVV10": -0.72, "rev-vdW-DF2": -0.64, "RPBE-D3": -0.67, "HSE06-D3": -0.82, "ωB97M-V": -0.74}, "agreement": "The 5 functionals agree on the sign. They span 0.18 eV, or 25% of r²SCAN+rVV10's value.", "log10_of_the_desorption_rate_per_s": {"about": "Only an estimate, which takes the binding energy for the barrier. Its prefactor of 1e16 per second is assumed, and could be off by two or three powers of ten. Each 0.1 eV of error in the energy is about another, and r²SCAN+rVV10 mostly binds too strongly, so the true rate is probably higher, and may lie outside the range. A reaction may come first.", "150 °C": {"r²SCAN+rVV10": 7, "range_over_the_functionals": [6, 8]}, "300 °C": {"r²SCAN+rVV10": 10, "range_over_the_functionals": [9, 10]}}, "in_r²SCAN+rVV10": {"geometry": {"about": "A bond here is a distance within 0.4 Å of the sum of two covalent radii, or 0.3 Å with H.", "binding": "No atom of it is within bonding distance of the surface. It accepts 1 hydrogen bond.", "hydrogen_bonds_ang": [{"surface O–H···S": 2.53}], "height_of_its_lowest_C_over_the_outermost_O_ang": 1.22, "largest_move_in_the_slab_but_for_H_ang": {"O": 0.42}, "shortest_distance_to_its_periodic_images_ang": 7.12}, "parts_of_the_energy_eV": {"straining_the_slab": 0.14, "straining_the_adsorbate": 0.01, "joining_the_two_in_those_shapes": -0.87}, "rVV10's_term_within_the_whole_eV": -0.32, "bader_charges_e": {"net_on_the_adsorbate's_atoms": 0.06, "at_its_closest_bonds_before_and_after": {"surface H (which had bonds to 1 O)": [0.62, 0.62], "adsorbate S (which had bonds to 1 C and 1 H)": [0.1, 0.07]}}, "dipole_of_the_free_adsorbate_debye": 1.03, "shift_of_the_vacuum_level_on_adsorption_eV": -0.13, "other_relaxed_structures": [{"binding": "No atom of it is within bonding distance of the surface. It donates 1 hydrogen bond and accepts 1 hydrogen bond.", "energy_from_the_same_zero_eV": -0.72}], "structure": {"about": "In Å, from the slab's nearest atom, with z along the outward normal.", "cell_ang": [[12.857, 0.0, 0.0], [-2.052, 12.692, 0.0], [0.0, 0.0, 29.0]], "adsorbate": ["S 2.18 -1.41 1.82", "C 0.42 -1.40 1.67", "C -0.28 -2.41 1.01", "C -1.66 -2.31 0.87", "C -2.36 -1.22 1.39", "C -1.66 -0.23 2.07", "C -0.27 -0.31 2.21", "H 2.43 -2.40 0.95", "H 0.24 -3.26 0.60", "H -2.20 -3.09 0.34", "H -3.43 -1.15 1.26", "H -2.18 0.62 2.49", "H 0.27 0.47 2.73"], "nearest_atoms_of_the_slab": ["H 0.00 0.00 0.00", "O 3.99 -3.00 -0.65", "H 3.19 0.12 0.08", "O -0.19 -4.18 -1.73", "H 4.87 -2.75 -0.35", "O -2.77 -4.31 -2.17", "O -1.79 -5.87 -0.38", "O -3.88 -1.00 -1.72", "O -5.43 -2.73 -0.37", "Si -1.46 -5.18 -1.82", "O 0.25 0.43 -0.83", "H -5.28 -3.68 -0.34", "O 0.95 -1.80 -2.19", "Si 0.85 -3.35 -2.66", "O 3.94 0.65 -0.24", "Si -5.16 -1.99 -1.80", "Si 3.86 -3.60 -2.16", "H -4.16 -6.08 -0.38", "O 2.32 -3.97 -2.44", "O -1.40 -0.85 -2.57", "H 0.23 2.70 -0.32", "H -1.45 -6.76 -0.23", "Si 0.12 -0.41 -2.22"]}}, "orbital_levels_from_the_vacuum_eV": {"about": "A thin slab's edges differ from a thick crystal's, and may be those of either face. An empty level within 1.2 eV of the vacuum is left out.", "r²SCAN+rVV10": {"clean_slab_over_the_whole_zone": {"highest_filled": -8.31, "lowest_empty": -1.59}, "free_adsorbate": {"highest_filled": -5.56}, "with_the_adsorbate_on_the_mesh": {"highest_filled": -6.09, "lowest_empty": -1.72, "shares_of_those_on_the_adsorbate": [0.93, 0.95]}}, "HSE06": {"clean_slab_over_the_whole_zone": {"highest_filled": -9.17, "lowest_empty": -1.4}, "free_adsorbate": {"highest_filled": -6.02}, "with_the_adsorbate_on_the_mesh": {"highest_filled": -6.52, "lowest_empty": -1.36, "shares_of_those_on_the_adsorbate": [0.94, 0.95]}}}, "runs_below": "They are those on the slab with its adsorbate, and any that ran out of memory. The references' had like inputs, and are left out with their warnings. The first steps were stopped after six on purpose, which the DFT code can call a failure.", "run_times": ["relaxations with a learned potential, and not DFT (125 atoms): 50 s on one shared H100.", "search for poses with the learned potential PET-MAD-S 1.6.0 and D3 (125 atoms): 1,387 s on 16 vCPUs (AMD EPYC).", "r²SCAN+rVV10 first steps from several poses in the DFT code, 3 runs (125 atoms): 172 to 425 s each on 8 vCPUs (AMD EPYC).", "r²SCAN+rVV10 relaxation, 4 runs (125 atoms): 31 to 260 s each on 8 vCPUs (AMD EPYC).", "r²SCAN+rVV10 single point, 2 runs (125 atoms): 266 to 352 s each on 8 vCPUs (AMD EPYC, Intel Xeon).", "rev-vdW-DF2 and RPBE single points (125 atoms): 55 s on 8 vCPUs (AMD EPYC).", "HSE06 single point (125 atoms): 21 s on one H200.", "ωB97M-V single point (125 atoms): 20 s on one H200."]}